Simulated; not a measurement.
{"formula": "NbS2Cl2", "space_group": "C2/m", "property": "relaxed structure and ground state", "method": {"name": "revPBE+D3", "program": "dft", "in_general": "The crystal is relaxed with density functional theory in a plane-wave PAW code, using revPBE+D3, with spin. That is revPBE, a GGA functional, with the D3(BJ) correction for dispersion forces. DFT starts from a learned potential's guess (PET-MAD or PET-OMat) where that lies near the starting structure, and from the starting structure too where the guess goes far. A few collinear magnetic orders are tried wherever a moment survives, and the relaxation keeps the starting symmetry unless such an order lowers it. All this is at 0 K, for perfectly ordered crystals, without zero-point energy, spin–orbit coupling or a Hubbard U."}, "structure": {"cell": {"a": 6.166, "b": 11.055, "c": 6.454, "beta": 111.07}, "sites": [["Nb", "4g", 0, 0.1296, 0], ["S", "4i", 0.1562, 0, 0.3375], ["S", "4i", 0.3516, 0, 0.1445], ["Cl", "8j", 0.2237, 0.2068, 0.7611]], "relaxed_in": "revPBE+D3", "starting_structure": "a measured one from the Crystallography Open Database", "before_relaxation": {"space_group": "C2/m", "cell": {"a": 6.278, "b": 11.091, "c": 6.693, "beta": 111.06}, "sites": [["Nb", "4g", 0, 0.1295, 0], ["S", "4i", 0.1468, 0, 0.3242], ["S", "4i", 0.3441, 0, 0.1477], ["Cl", "8j", 0.2214, 0.2077, 0.7653]]}}, "values": {"volume_Å3_per_atom": 20.52, "density_g_per_cm3": 3.69, "formation_energy_eV_per_atom": -1.094, "band_gap_eV": 1.28, "least_direct_gap_eV": 1.31, "magnetic_order": "none"}, "measured": ["Measured at an unlisted temperature: a = 6.278 Å, b = 11.091 Å, c = 6.693 Å and β = 111.06° (Rijnsdorp et al., Journal of Solid State Chemistry 30, 365, 1979; COD 1522781). The relaxed volume is 5.6% smaller. In the measured cell, the relaxed fractional coordinates put every atom within 0.09 Å of its measured place."], "notes_on_the_results": {"notes": ["Relaxed NbS₂Cl₂: space group C2/m, 10 atoms in the primitive cell, 20.52 Å³ per atom, 3.69 g/cm³", "Neighbours: Nb has 4 S (2 at 2.48 and 2 at 2.49 Å), 4 Cl (2 at 2.56 and 2 at 2.58 Å) and 1 Nb at 2.87 Å. S1 has 1 S at 2.02 Å and 2 Nb at 2.49 Å. S2 has 1 S at 2.02 Å and 2 Nb at 2.48 Å. Cl has 2 Nb at 2.56 and 2.58 Å (105° apart).", "The strongest bonds, judged by their lengths, form layers, and the shortest contact between those is S–S at 3.32 Å.", "Formation energy: −1.094 eV per atom, from bcc Nb (space group Im-3m), orthorhombic S₈ (space group Fddd) and Cl₂ molecules.", "Magnetism: no moments survive from a start with parallel spins.", "Band gap (revPBE+D3): 1.28 eV, indirect, from the zone-boundary point k = (0, 1, 0.5) to a point near k = (0.23, 0.46, 0.27). The least direct gap is 1.31 eV, at a point near k = (0.16, 1, 0.33). Here k is in the reciprocal axes of the conventional cell."]}, "run_times": {"this_calculation": ["revPBE+D3 single point (10 atoms, 45 k-points, spin-polarised): 9 s on 4 vCPUs (AMD EPYC).", "revPBE+D3 relaxation, 2 runs (10 atoms): 7 s (48 k-points, 2 steps) and 13 s (45 k-points, 8 steps) on 4 vCPUs (AMD EPYC).", "revPBE+D3 relaxation (10 atoms, 192 k-points, 2 steps): 5 s on 16 vCPUs (AMD EPYC).", "revPBE+D3 single point with band energies, 4 runs (10 atoms, 48 k-points): from 9 s (bands at 65 k-points) to 24 s (bands at 119 k-points) on 4 vCPUs (AMD EPYC), summing to 55 s.", "s-dftd3, D3 dispersion energies at several volumes (10 atoms): 1 s on 4 vCPUs (Intel Xeon).", "Together these used 7.0 vCPU-minutes."]}}